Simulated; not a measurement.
{"formula": "MnTe", "space_group": "F-43m", "property": "lattice thermal conductivity", "of": {"temperature_K": 300}, "method": {"name": "the phonons' Boltzmann equation with three-phonon, four-phonon and isotope scattering but none by spins, and wave-like tunnelling between branches, on forces from r²SCAN+rVV10", "program": "The DFT code, phono3py 4.13 and FourPhonon 1.3, with our own scripts for the force constants", "known_error": "In our test of r²SCAN near 300 K on 44 crystals that are bonded in three dimensions, it lay typically 13% above single crystals' measured values and 50% above polycrystals', and one in ten was off by a factor of 2. None of those was a metal or a magnet, or held hydrogen."}, "notes": ["The conductivity is a mean over directions, for the perfect lattice as it is at 0 K, whether or not that survives to this temperature.", "The force constants were fitted to the forces in 54 randomly displaced supercells, with Born charges found by perturbation theory with PBEsol+U, on the crystal as relaxed in that, with a U of 3.9 eV on Mn.", "The strongest bonds set the cubic forces' share, which says little of a loosely held atom.", "The carriers' medians are weighted by the heat that each mode carries, and that of the free path needn't be the product of the other two. These medians follow whichever modes still carry the heat, so more scattering can raise them.", "Branches are counted from the lowest at each wavevector.", "The phonons' mesh has 9,261 wavevectors, and a listed mode's share of the heat is that of all its equivalent wavevectors together. The modes nearest Γ also stand for the longer waves that the mesh misses, so their shares, and those of the lowest frequencies, depend on the mesh. The four-phonon rates are sampled at random, so the lifetime and share of a mode that is scattered mostly that way can be far off.", "Tunnelling between branches is in the conductivity, and is left out of the shares of the heat and of the medians.", "The grains' walls are taken to scatter every phonon.", "The heat capacity and the diffusivity too are the vibrations' alone.", "Wavevectors q are in the reciprocal axes of the conventional cell.", "The values leave out spin–orbit coupling.", "The remaining notes are on the crystal's structure and ground state.", "Without a U, the gap in r²SCAN+rVV10 of a compound with moments on an open d shell can be several times too narrow.", "With spin–orbit coupling a gap in r²SCAN+rVV10 is usually too narrow, so it needn't be nearer the real one than the gap without.", "r²SCAN+rVV10 can choose the wrong magnetic order, or give one to a crystal that really has none."], "caution": "Some of these results are doubtful; see the notes after them.", "values": {"conductivity_W_per_m_K": 9.2, "isotopically_pure_conductivity_W_per_m_K": 9.5, "conductivity_in_100_nm_grains_W_per_m_K": 3.4, "frequency_below_which_heat_is_carried_in_100_nm_grains_cm-1": {"50%": 39, "90%": 84}, "percent_of_heat_by_the_lowest_three_branches_in_100_nm_grains": 98, "lattice_thermal_diffusivity_mm2_per_s": 7.1, "isochoric_heat_capacity_MJ_per_m3_K": 1.29, "heat_carriers": {"median_free_path_nm": 250, "median_speed_km_per_s": 1.7, "median_lifetime_ps": 130, "percent_of_heat_capacity_that_carries_half_the_heat": 0.54}, "frequency_below_which_heat_is_carried_cm-1": {"50%": 28, "90%": 52}, "percent_of_heat_by_frequency_cm-1": {"0 to 20": 35, "20 to 30": 25, "30 to 40": 17, "40 to 50": 12, "50 to 60": 5, "60 to 70": 2, "over 70": 5}, "percent_of_heat_by_branch": {"1": 23, "2": 29, "3": 48, "4": 0, "5": 0, "6": 1}, "modes_that_carry_the_most_heat": [{"branch": 3, "at": "q = (1/21, 1/21, 1/21)", "equivalent_wavevectors": 8, "frequency_cm-1": 16, "speed_km_per_s": 3.7, "lifetime_ps": 760, "percent_of_heat": 11.8}, {"branch": 3, "at": "q = (1/7, 1/21, 1/21)", "equivalent_wavevectors": 24, "frequency_cm-1": 29, "speed_km_per_s": 3.4, "lifetime_ps": 260, "percent_of_heat": 7.4}, {"branch": 3, "at": "q = (2/21, 2/21, 0)", "equivalent_wavevectors": 12, "frequency_cm-1": 24, "speed_km_per_s": 3.4, "lifetime_ps": 290, "percent_of_heat": 4.5}, {"branch": 3, "at": "q = (2/21, 0, 0)", "equivalent_wavevectors": 6, "frequency_cm-1": 17, "speed_km_per_s": 3.2, "lifetime_ps": 430, "percent_of_heat": 3.7}, {"branch": 3, "at": "q = (1/7, 1/7, 1/21)", "equivalent_wavevectors": 24, "frequency_cm-1": 38, "speed_km_per_s": 3.3, "lifetime_ps": 89, "percent_of_heat": 2.2}, {"branch": 3, "at": "q = (4/21, 2/21, 0)", "equivalent_wavevectors": 24, "frequency_cm-1": 38, "speed_km_per_s": 3.2, "lifetime_ps": 90, "percent_of_heat": 2.1}, {"branch": 2, "at": "q = (1/7, 1/7, 1/21)", "equivalent_wavevectors": 24, "frequency_cm-1": 19, "speed_km_per_s": 1.9, "lifetime_ps": 240, "percent_of_heat": 2.0}, {"branch": 3, "at": "q = (2/21, 2/21, 2/21)", "equivalent_wavevectors": 8, "frequency_cm-1": 32, "speed_km_per_s": 3.5, "lifetime_ps": 200, "percent_of_heat": 1.9}], "heat_capacity_weighted_anharmonic_linewidth_percent_of_frequency": 1.4, "cubic_forces_at_classical_thermal_displacements_percent_of_harmonic": 25, "four_phonon_percent_of_heat_carrying_phonons_scattering": 48, "tunnelling_percent_of_conductivity": 1}, "measured": ["Measured on MnTe (P63/mmc): thermal conductivity 0.013 W/(cm K), or 1.3 W/(m K) (298 K, stoichiometric).", "Measured on MnTe (P63/mmc): thermal conductivity 0.013 W/(cm K) (298 K, stoichiometric)."], "structure": {"cell": {"a": 6.272}, "sites": [["Mn", "4a", 0, 0, 0], ["Te", "4c", 0.25, 0.25, 0.25]], "relaxed_in": "r²SCAN+rVV10", "starting_structure": "a calculated one from the Open Quantum Materials Database"}, "ground_state": {"method": "r²SCAN+rVV10", "program": "dft", "energy_above_hull_meV_per_atom": 29, "magnetic_order": "antiferromagnetic"}, "notes_on_the_results": {"notes": ["The forces are those of the antiferromagnetic state that was calculated, at 0 K. Its spins then have less symmetry than the crystal, so the fit averages the force constants over their domains, and misses the harmonic forces by 3.0%. Heat that the spins carry is left out, and so is their scattering of phonons. That scattering would lower the lattice's part, above all where the spins are disordered. In our test at 300 K, MnF₂, MnO and MnTe, and NiO and Fe₂O₃ with a U, came out at 0.7 to 1.4 times their measured conductivities, but Cr₂O₃ at 3.4 times.", "The conductivity would be 135% higher without four-phonon scattering, and unchanged in the relaxation-time approximation. The rise without four-phonon scattering is more than those collisions' share suggests, partly since it rests on modes with little other scattering, which are sampled coarsely.", "Our own correction for the longest sound waves, which phono3py's mesh samples poorly, gives 12% of the conductivity.", "By the fitted force constants, the lowest optical mode at Γ is 190 cm⁻¹, with 70% of its kinetic energy on Mn and 30% on Te; and the lowest mode of the waves that double the cell, at L, is 34 cm⁻¹, moving the atoms mostly across the wavevector, with 69% of its kinetic energy on Te and 31% on Mn. Under 40 cm⁻¹ the fit can be off by tens of cm⁻¹, and can hide a weak instability. A mode can be low because its atoms are heavy, so these shares needn't show which atom is held most loosely.", "A separate calculation of its harmonic spectrum, by frozen waves, found no imaginary mode at its own wavevectors.", "The remaining notes are on the crystal's structure and ground state.", "The crystal lies 29 meV per atom above another structure of this formula, one from our own calculations in space group P4/nmm.", "Another structure of this formula, a measured one (COD 1537607) in space group P6_3/mmc, lies 17 meV per atom below the crystal.", "In its magnetic order, a distortion strains the crystal by up to 0.4%, which is averaged out in the structure that is given."]}, "run_times": {"this_property": ["Drawing of randomly displaced supercells: 1 s on 4 vCPUs (AMD EPYC).", "r²SCAN+rVV10 single point, 58 runs (spin-polarised): from 13 s (24 atoms, 12 k-points) to 44 s (40 atoms, 16 k-points) on 16 vCPUs (AMD EPYC), summing to 23 min.", "PBEsol+U single point, 2 runs (8 atoms, spin-polarised): 8 s (36 k-points) and 12 s (147 k-points) on 4 vCPUs (AMD EPYC).", "PBEsol+U relaxation (8 atoms, 36 k-points, spin-polarised, 5 steps): 16 s on 4 vCPUs (AMD EPYC).", "PBEsol+U single point with band energies, 2 runs (8 atoms, 147 k-points, spin-polarised): 12 s (bands at 3 k-points) and 31 s (bands at 39 k-points) on 4 vCPUs.", "PBEsol+U DFPT permittivity and Born charges with their ground state (8 atoms, 75 k-points, further k-points of its own for the field's response, spin-polarised): 25 s on 16 vCPUs (AMD EPYC).", "phono3py and FourPhonon, phonon Boltzmann transport with three-phonon scattering and randomly sampled four-phonon processes, after a fit of force constants to given forces (2 atoms, 9,261 three-phonon q-points): 84 s on 16 vCPUs (AMD EPYC).", "Together these used 6.8 vCPU-hours."]}}